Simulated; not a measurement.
{"formula": "AuCr2HS4", "space_group": "P-6m2", "property": "orbital make-up of the electronic states", "method": {"name": "r²SCAN, with Löwdin's projections of the states", "program": "our DFT code", "known_error": "In our tests on 61 crystals, our DFT code and VASP agreed within 0.05 eV on a centre and 1 point on a share nine times in ten, but another choice of orbitals often changes a share by 10 to 60% of itself, and typically moves a centre by 0.1 eV, or by 0.3 for an early metal's d and 0.7 for a metal's p."}, "notes": ["Our DFT code projects the states on free atoms' orbitals, made orthogonal by Löwdin's method, and our own script averages over energy, so counts and shares are approximate.", "A shell's centre is the mean energy of the middle 80% of its filled states, over all its element's atoms, and its marks are the means around their 10% and 90% points. Its count includes its share of the bonds, so a formally empty shell has one too.", "Energies are from the valence-band top, and states are counted down to −12 eV, or −17 for Cr 3d and S 3p. A shell may have gaps between its marks, so its centre is a mean and needn't be a level. Weight in a distant band can pull a mark far out, and the centre too.", "The shares of the highest filled and the lowest empty state are means over any states that are degenerate with them. Those within 0.3 eV can differ, since a flatter band nearby can outweigh that state.", "The rest of the states lies in shells that aren't named, such as most elements' outer s, or in no orbital, as between the atoms. Most metals' empty p shells aren't projected on, so their neighbours' counts and shares take in part of that weight.", "These states are calculated without spin–orbit coupling, which would split Au 5d.", "The remaining notes are on the crystal's structure and ground state.", "With spin–orbit coupling a gap in r²SCAN is usually too narrow, so it needn't be nearer the real one than the gap without.", "r²SCAN can choose the wrong magnetic order, or give one to a crystal that really has none."], "caution": "The crystal's structure or ground state is in some doubt; see the notes after the results.", "values": {"filled_shells": {"Au 5d": {"electrons_per_atom": 9.6, "centre_eV": -2.93, "lower_mark_eV": -4.9, "upper_mark_eV": -1.5}, "Cr 3d": {"electrons_per_atom": 4.7, "centre_eV": -2.2, "lower_mark_eV": -5.5, "upper_mark_eV": -0.8}, "H 1s": {"electrons_per_atom": 0.6, "centre_eV": -6.11, "lower_mark_eV": -7.0, "upper_mark_eV": -3.2}, "S 3p": {"electrons_per_atom": 4.7, "centre_eV": -3.22, "lower_mark_eV": -5.9, "upper_mark_eV": -0.9}}, "shares_within_0.3_eV_of_the_valence_band_top_percent": {"S 3p": 73, "Cr 3d": 19, "Au 5d": 6, "the rest": 2}, "shares_within_0.3_eV_of_the_conduction_band_bottom_percent": {"Cr 3d": 61, "S 3p": 16, "Au 5d": 2, "H 1s": 1, "the rest": 20}, "shares_of_the_highest_filled_state_percent": {"S 3p": 89, "Au 5d": 9, "the rest": 1}, "shares_of_the_lowest_empty_state_percent": {"Cr 3d": 67, "S 3p": 6, "H 1s": 2, "Au 5d": 1, "the rest": 24}}, "structure": {"cell": {"a": 3.551, "c": 12.873}, "sites": [["Au", "1a", 0, 0, 0], ["Cr", "2h", "1/3", "2/3", 0.2759], ["H", "1f", "2/3", "1/3", 0.5], ["S", "2g", 0, 0, 0.1785], ["S", "2i", "2/3", "1/3", 0.3735]], "relaxed_in": "r²SCAN", "starting_structure": "a calculated one from the Open Quantum Materials Database"}, "ground_state": {"method": "r²SCAN", "program": "our DFT code", "energy_above_hull_meV_per_atom": 26, "magnetic_order": "antiferromagnetic"}, "notes_on_the_results": {"notes": ["The remaining notes are on the crystal's structure and ground state.", "Without a U, the gap in r²SCAN of a compound with moments on an open d shell can be several times too narrow."]}, "run_times": {"this_property": ["Our DFT code, r²SCAN single point with density of states (8 atoms, 192 k-points, 1,620-point k-mesh for the density of states, spin-polarised): 47 s on 16 vCPUs (Intel Xeon)."]}}